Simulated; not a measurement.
{"formula": "Rb2CoSe2", "space_group": "Ibam", "property": "band gap", "method": {"name": "HSE06, without phonons or spin–orbit coupling", "program": "dft", "known_error": "In our tests on 44 magnetic insulators of 3d metals, HSE06 missed the measured gap, mostly an edge of absorption, by 0.7 eV on average, and was usually too wide."}, "notes": ["HSE06's band edges were sought on its k-mesh, at points where the ground state's bands lie at or near their edges, and where its own levels pointed to a narrower gap. So a place that symmetry doesn't fix is usually taken from those bands, and is only rough.", "HSE06 can open a false gap in a magnetic chalcogenide, pnictide or intermetallic compound of V, Cr, Fe, Co or Ni that is really a metal, or make a real gap far too wide: in one of our tests three times the measured one.", "Excitations within a partly filled d shell can absorb light far below this gap.", "Coordinates of k are in the reciprocal axes of the conventional cell.", "The remaining notes are on the crystal's structure and ground state.", "r²SCAN+rVV10 can choose the wrong magnetic order, or give one to a crystal that really has none."], "structure": {"cell": {"a": 7.102, "b": 13.575, "c": 6.419}, "sites": [["Rb", "8j", 0.166, 0.3538, 0], ["Co", "4a", 0, 0, 0.25], ["Se", "8j", 0.1782, 0.099, 0]], "relaxed_in": "r²SCAN+rVV10", "starting_structure": "a calculated one from the Materials Project"}, "values": {"band_gap_eV": 3.32, "gap_type": "indirect", "valence_top_at": "zone-boundary point k = (0, 0.5, 0.5)", "conduction_bottom_at": "Γ", "least_direct_gap_eV": 3.44, "least_direct_gap_at": "near k = (0, 0, 0.5)"}, "ground_state": {"method": "r²SCAN+rVV10", "program": "dft", "energy_above_hull_meV_per_atom": 0, "band_gap_eV": 1.59, "magnetic_order": "antiferromagnetic"}, "run_times": {"this_property": ["HSE06 single point with band energies (10 atoms, 32 k-points, bands at 4 k-points, spin-polarised): 73 s on 16 vCPUs (AMD EPYC)."]}}